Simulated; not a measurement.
{"formula": "SrAg2SiS4", "space_group": "I222", "property": "point defect", "of": {"defect": "Ag vacancy"}, "method": {"name": "r²SCAN supercell at one k-point, searched from several starting structures in PBEsol, corrected for its size, and set against HSE06's band edges", "program": "VASP 6.6.1, with our DFT code for the band edges and the permittivity, and pydefect 0.10.1 for the correction"}, "notes": ["Charges from +1 to −1 were calculated, in a supercell of 48 atoms whose images lie 10.2 Å apart. There, at one mean-value k-point, away from Γ, VASP relaxed seven defect structures with PBEsol, and then, with r²SCAN, the best at each charge that the defect held. A relaxation stops, often at its first step in the second functional, once it is predicted to gain under 4 meV more in the first or 8 meV in the second, and that gain is counted. One that runs out of steps may have up to 50 meV left. The size correction (after Kumagai and Oba) uses a static permittivity of 10.4 to 14.7 by axis.", "The remaining notes are on the crystal's structure and ground state.", "r²SCAN puts Cu's and Ag's filled d levels too high, so such a compound's gap is typically 0.6 to 1.1 eV too narrow, and can close."], "caution": "Some of these results are doubtful; see the notes after them.", "values": {"host_band_gap_eV": 1.71, "stable_charges": [0, -1], "transition_levels": [{"charges": "0/-1", "above_valence_band_eV": 0.04, "below_conduction_band_eV": 1.67, "kind": "shallow acceptor"}], "formation_energy_with_fermi_level_at_valence_band_top_eV": {"0": -0.11, "-1": -0.07}, "formation_energy_with_fermi_level_in_mid_gap_eV": -0.92, "growth_for_these_energies": {"favours_the_defect": "most", "chemical_potentials_from_elements_at_0_K_eV": {"Ag": -0.33}, "in_equilibrium_with": ["elemental S", "solid Sr₂SiS₄ from the Materials Project", "solid SrSi₂S₅ from our own calculations"]}, "opposite_growth": {"chemical_potentials_from_elements_at_0_K_eV": {"Ag": 0.0}, "in_equilibrium_with": ["elemental Ag"], "adds_to_formation_energy_eV": 0.33}}, "structure": {"cell": {"a": 6.747, "b": 6.841, "c": 7.626}, "sites": [["Ag", "4i", 0, 0, 0.2966], ["Sr", "2b", 0.5, 0, 0], ["Si", "2d", 0, 0.5, 0], ["S", "8k", 0.1827, 0.3164, 0.8422]], "relaxed_in": "r²SCAN", "starting_structure": "a calculated one, made by putting other elements into a structure from the Materials Project or the Crystallography Open Database and relaxing it with the learned potential PET-OMat"}, "ground_state": {"method": "r²SCAN", "program": "our DFT code", "energy_above_hull_meV_per_atom": 0, "magnetic_order": "none"}, "notes_on_the_results": {"notes": ["Its formation energy is below zero at every Fermi level, so either the crystal takes up this defect in bulk, or a competing phase that would limit it isn't listed.", "Aligned by the mean electrostatic potential, HSE06's valence-band top lies 0.43 eV below r²SCAN's, and its conduction-band bottom 0.15 eV above r²SCAN's, whose gap is 1.13 eV with the supercell's settings. Unless it is said below, a deep level stays put while those edges move, so its depth changes by that edge's shift.", "The level (0/−1) is shallow: no deeper state of its hole was found by a search that began in PBEsol, and a hydrogen-like model with a calculated band mass of 0.43 free-electron masses binds it by roughly 0.04 eV.", "At a charge of −1, its 4 nearest S (at first 2.51 to 2.71 Å away) move about 0.05 Å inwards."], "on_the_method": {"known_error": "This sort of defect wasn't checked systematically, but donors' levels deeper than 0.1 eV were 0.4 eV from measured ones on average, and anion vacancies' 0.6 eV; formation energies were 0.5 eV off for Schottky and Frenkel pairs, nearly all in halides, and a like calculation of neutral oxygen vacancies was 0.8 eV off."}}, "run_times": {"this_property": ["Our DFT code, r²SCAN single point (8 atoms, 4×4×4 k-mesh): 5 s on 4 vCPUs (AMD EPYC).", "Our DFT code, HSE06 single point (8 atoms, 96 k-points): 4.3 min on 16 vCPUs (AMD EPYC).", "Our DFT code, r²SCAN single point with band energies (8 atoms, 108 k-points, bands at 4 k-points): 11 s on 4 vCPUs (AMD EPYC).", "Our DFT code, r²SCAN DFPT Γ-point phonons, permittivity and Born charges with their ground state (8 atoms, 96 k-points, further k-points of its own for the field's response): 96 s on 4 vCPUs (Intel Xeon Platinum 8488C).", "pydefect, finite-size charge corrections, 6 runs: 2 s each on 4 vCPUs (AMD EPYC), summing to 12 s.", "Its runs, timed or not, include those on the perfect crystal, and any on an element, but not those behind its hull of competing phases."]}}